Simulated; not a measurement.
{"formula": "Fe2Al4Si5O18", "space_group": "Cccm", "property": "infrared spectrum", "method": {"name": "r²SCAN+U (U = 2.5 eV on Fe), from the harmonic vibrations at Γ and the Born charges, with those charges from Berry phases, and with the electronic permittivity in HSE06", "program": "dft", "known_error": "In our tests of r²SCAN on 200 measured infrared and Raman lines of 41 crystals, half of the frequencies were within 1.6% and nine in ten within 7%, soft ones worst, but no intensity was compared with a measurement; none of those tests was on a magnet."}, "notes": ["In our tests HSE06's electronic permittivity was 5% below the measured one in MnO, and 7 to 25% below PBEsol+U's in four oxides.", "By symmetry, the optical modes are 23Ag + 25B1g + 19B2g + 20B3g, seen in Raman spectra alone; 18B1u + 24B2u + 25B3u, seen in infrared spectra alone; and 17Au, seen in neither.", "Only a few kinds of bond are examined in naming a mode's motion, so it may also stretch others.", "The lines are at their harmonic, transverse frequencies, and a negative one is imaginary. Stability away from Γ wasn't calculated. Intensities are areas, averaged over directions and for a mole of the formula as it's written. A relative one has the largest as 100, and is null where symmetry forbids the line. Brackets give the direction of the field that is absorbed. Only the main shares of the kinetic energy are given.", "The remaining notes are on the crystal's structure and ground state.", "In our tests on oxides, the gap in r²SCAN with a U missed measured ones by 0.5 eV on average, and was about as often too wide as too narrow.", "r²SCAN+U can choose the wrong magnetic order, or give one to a crystal that really has none."], "caution": "The crystal's structure or ground state is in some doubt; see the notes after the results.", "values": {"infrared_active_lines": 67, "strongest_line_cm-1": null, "as_calculated_for_the_unstable_structure": {"strongest_line_cm-1": 902, "its_intensity_km_per_mol": 3895, "total_intensity_km_per_mol": 21070, "highest_polar_longitudinal_frequency_cm-1": 1234, "lines": [{"frequency_cm-1": -42, "symmetry": "B3g", "relative_intensity": null, "raman_active": true, "kinetic_energy": "O 62%"}, {"frequency_cm-1": 80, "symmetry": "B2g", "relative_intensity": null, "raman_active": true, "kinetic_energy": "O 66%"}, {"frequency_cm-1": 91, "symmetry": "B1g", "relative_intensity": null, "raman_active": true, "kinetic_energy": "O 74%, Al 16%"}, {"frequency_cm-1": 92, "symmetry": "B3g", "relative_intensity": null, "raman_active": true, "kinetic_energy": "O 51%, Fe 41%"}, {"frequency_cm-1": 93, "symmetry": "B1u (∥ c)", "relative_intensity": 0, "raman_active": false, "kinetic_energy": "O 67%, Al 17%, Si 16%"}, {"frequency_cm-1": 100, "symmetry": "Au", "relative_intensity": null, "raman_active": false, "kinetic_energy": "O 62%, Al 23%, Si 15%"}, {"frequency_cm-1": 104, "symmetry": "B3g", "relative_intensity": null, "raman_active": true, "kinetic_energy": "O 90%"}, {"frequency_cm-1": 110, "symmetry": "B2g", "relative_intensity": null, "raman_active": true, "kinetic_energy": "O 86%"}, {"frequency_cm-1": 110, "symmetry": "B3u (∥ a)", "relative_intensity": 0, "raman_active": false, "kinetic_energy": "O 66%, Al 17%"}, {"frequency_cm-1": 122, "symmetry": "Ag", "relative_intensity": null, "raman_active": true, "kinetic_energy": "O 67%, Si 26%"}, {"frequency_cm-1": 128, "symmetry": "B3u (∥ a)", "relative_intensity": 0, "raman_active": false, "kinetic_energy": "Fe 75%, O 18%"}, {"frequency_cm-1": 129, "symmetry": "B1g", "relative_intensity": null, "raman_active": true, "kinetic_energy": "Fe 77%"}, {"frequency_cm-1": 132, "symmetry": "B2g", "relative_intensity": null, "raman_active": true, "kinetic_energy": "O 46%, Fe 42%"}, {"frequency_cm-1": 140, "symmetry": "B3g", "relative_intensity": null, "raman_active": true, "kinetic_energy": "Fe 42%, O 40%"}, {"frequency_cm-1": 142, "symmetry": "B1u (∥ c)", "relative_intensity": 3, "raman_active": false, "kinetic_energy": "Fe 68%, O 25%"}, {"frequency_cm-1": 142, "symmetry": "B3g", "relative_intensity": null, "raman_active": true, "kinetic_energy": "Fe 46%, O 37%"}, {"frequency_cm-1": 145, "symmetry": "B1g", "relative_intensity": null, "raman_active": true, "kinetic_energy": "O 66%, Si 19%"}, {"frequency_cm-1": 146, "symmetry": "B3u (∥ a)", "relative_intensity": 0, "raman_active": false, "kinetic_energy": "O 43%, Fe 25%, Al 16%"}, {"frequency_cm-1": 153, "symmetry": "Ag", "relative_intensity": null, "raman_active": true, "kinetic_energy": "O 84%"}, {"frequency_cm-1": 156, "symmetry": "B2u (∥ b)", "relative_intensity": 0, "raman_active": false, "kinetic_energy": "O 52%, Fe 23%"}, {"frequency_cm-1": 157, "symmetry": "B3u (∥ a)", "relative_intensity": 0, "raman_active": false, "kinetic_energy": "O 48%, Si 24%, Al 16%"}, {"frequency_cm-1": 161, "symmetry": "B2u (∥ b)", "relative_intensity": 0, "raman_active": false, "kinetic_energy": "O 76%"}, {"frequency_cm-1": 163, "symmetry": "B2u (∥ b)", "relative_intensity": 0, "raman_active": false, "kinetic_energy": "O 63%, Si 22%"}, {"frequency_cm-1": 165, "symmetry": "B1u (∥ c)", "relative_intensity": 0, "raman_active": false, "kinetic_energy": "O 78%"}, {"frequency_cm-1": 175, "symmetry": "B1u (∥ c)", "relative_intensity": 0, "raman_active": false, "kinetic_energy": "Fe 50%, O 44%"}, {"frequency_cm-1": 176, "symmetry": "Au", "relative_intensity": null, "raman_active": false, "kinetic_energy": "O 72%, Fe 21%"}, {"frequency_cm-1": 177, "symmetry": "B2g", "relative_intensity": null, "raman_active": true, "kinetic_energy": "O 87%"}, {"frequency_cm-1": 185, "symmetry": "B1u (∥ c)", "relative_intensity": 0, "raman_active": false, "kinetic_energy": "O 83%"}, {"frequency_cm-1": 190, "symmetry": "B3u (∥ a)", "relative_intensity": 0, "raman_active": false, "kinetic_energy": "O 73%"}, {"frequency_cm-1": 190, "symmetry": "B2g", "relative_intensity": null, "raman_active": true, "kinetic_energy": "O 81%"}, {"frequency_cm-1": 192, "symmetry": "Au", "relative_intensity": null, "raman_active": false, "kinetic_energy": "O 89%"}, {"frequency_cm-1": 195, "symmetry": "B3g", "relative_intensity": null, "raman_active": true, "kinetic_energy": "O 73%, Si 23%"}, {"frequency_cm-1": 198, "symmetry": "B2g", "relative_intensity": null, "raman_active": true, "kinetic_energy": "O 82%"}, {"frequency_cm-1": 201, "symmetry": "B1g", "relative_intensity": null, "raman_active": true, "kinetic_energy": "Fe 58%, O 30%"}, {"frequency_cm-1": 213, "symmetry": "Ag", "relative_intensity": null, "raman_active": true, "kinetic_energy": "Fe 52%, O 31%"}, {"frequency_cm-1": 213, "symmetry": "Au", "relative_intensity": null, "raman_active": false, "kinetic_energy": "O 88%"}, {"frequency_cm-1": 215, "symmetry": "B1g", "relative_intensity": null, "raman_active": true, "kinetic_energy": "O 35%, Fe 27%, Si 22%"}, {"frequency_cm-1": 217, "symmetry": "B1u (∥ c)", "relative_intensity": 0, "raman_active": false, "kinetic_energy": "O 56%, Fe 42%"}, {"frequency_cm-1": 221, "symmetry": "B3g", "relative_intensity": null, "raman_active": true, "kinetic_energy": "O 79%"}, {"frequency_cm-1": 226, "symmetry": "B1u (∥ c)", "relative_intensity": 0, "raman_active": false, "kinetic_energy": "O 92%"}, {"frequency_cm-1": 231, "symmetry": "B3g", "relative_intensity": null, "raman_active": true, "kinetic_energy": "O 74%"}, {"frequency_cm-1": 233, "symmetry": "Au", "relative_intensity": null, "raman_active": false, "kinetic_energy": "Fe 66%, O 33%"}, {"frequency_cm-1": 236, "symmetry": "B1g", "relative_intensity": null, "raman_active": true, "kinetic_energy": "O 86%"}, {"frequency_cm-1": 240, "symmetry": "B2g", "relative_intensity": null, "raman_active": true, "kinetic_energy": "O 81%"}, {"frequency_cm-1": 245, "symmetry": "B2u (∥ b)", "relative_intensity": 0, "raman_active": false, "kinetic_energy": "O 79%"}, {"frequency_cm-1": 251, "symmetry": "Au", "relative_intensity": null, "raman_active": false, "kinetic_energy": "O 86%"}, {"frequency_cm-1": 254, "symmetry": "B2u (∥ b)", "relative_intensity": 0, "raman_active": false, "kinetic_energy": "O 79%"}, {"frequency_cm-1": 254, "symmetry": "B3u (∥ a)", "relative_intensity": 0, "raman_active": false, "kinetic_energy": "O 74%, Al 16%"}, {"frequency_cm-1": 255, "symmetry": "B1g", "relative_intensity": null, "raman_active": true, "kinetic_energy": "O 60%, Si 23%"}, {"frequency_cm-1": 256, "symmetry": "Ag", "relative_intensity": null, "raman_active": true, "kinetic_energy": "O 34%, Si 32%, Al 31%"}, {"frequency_cm-1": 262, "symmetry": "B3g", "relative_intensity": null, "raman_active": true, "kinetic_energy": "O 47%, Al 29%, Si 19%"}, {"frequency_cm-1": 275, "symmetry": "Ag", "relative_intensity": null, "raman_active": true, "kinetic_energy": "O 61%, Fe 20%"}, {"frequency_cm-1": 279, "symmetry": "B2g", "relative_intensity": null, "raman_active": true, "kinetic_energy": "O 50%, Al 41%"}, {"frequency_cm-1": 281, "symmetry": "Au", "relative_intensity": null, "raman_active": false, "kinetic_energy": "O 87%"}, {"frequency_cm-1": 282, "symmetry": "B3u (∥ a)", "relative_intensity": 0, "raman_active": false, "kinetic_energy": "O 45%, Fe 33%, Si 15%"}, {"frequency_cm-1": 285, "symmetry": "B1g", "relative_intensity": null, "raman_active": true, "kinetic_energy": "O 59%, Al 21%, Si 20%"}, {"frequency_cm-1": 286, "symmetry": "B2u (∥ b)", "relative_intensity": 0, "raman_active": false, "kinetic_energy": "O 73%, Al 18%"}, {"frequency_cm-1": 296, "symmetry": "Ag", "relative_intensity": null, "raman_active": true, "kinetic_energy": "O 78%"}, {"frequency_cm-1": 298, "symmetry": "B1u (∥ c)", "relative_intensity": 1, "raman_active": false, "kinetic_energy": "O 82%"}, {"frequency_cm-1": 300, "symmetry": "B1g", "relative_intensity": null, "raman_active": true, "kinetic_energy": "O 84%"}, {"frequency_cm-1": 300, "symmetry": "B3g", "relative_intensity": null, "raman_active": true, "kinetic_energy": "O 55%, Al 29%"}, {"frequency_cm-1": 307, "symmetry": "B2u (∥ b)", "relative_intensity": 0, "raman_active": false, "kinetic_energy": "O 46%, Fe 31%, Al 16%"}, {"frequency_cm-1": 307, "symmetry": "Ag", "relative_intensity": null, "raman_active": true, "kinetic_energy": "O 57%, Al 27%"}, {"frequency_cm-1": 320, "symmetry": "B2g", "relative_intensity": null, "raman_active": true, "kinetic_energy": "O 50%, Si 21%, Fe 18%"}, {"frequency_cm-1": 322, "symmetry": "B2u (∥ b)", "relative_intensity": 2, "raman_active": false, "kinetic_energy": "O 58%, Al 19%, Si 17%"}, {"frequency_cm-1": 323, "symmetry": "B3g", "relative_intensity": null, "raman_active": true, "kinetic_energy": "O 53%, Al 27%, Fe 16%"}, {"frequency_cm-1": 327, "symmetry": "Ag", "relative_intensity": null, "raman_active": true, "kinetic_energy": "O 80%"}, {"frequency_cm-1": 329, "symmetry": "B3u (∥ a)", "relative_intensity": 0, "raman_active": false, "kinetic_energy": "O 96%"}, {"frequency_cm-1": 330, "symmetry": "B1g", "relative_intensity": null, "raman_active": true, "kinetic_energy": "O 83%"}, {"frequency_cm-1": 333, "symmetry": "B2g", "relative_intensity": null, "raman_active": true, "kinetic_energy": "O 58%, Al 27%"}, {"frequency_cm-1": 341, "symmetry": "B3u (∥ a)", "relative_intensity": 3, "raman_active": false, "kinetic_energy": "O 66%, Si 16%"}, {"frequency_cm-1": 352, "symmetry": "B3u (∥ a)", "relative_intensity": 2, "raman_active": false, "kinetic_energy": "O 77%, Al 15%"}, {"frequency_cm-1": 356, "symmetry": "B2u (∥ b)", "relative_intensity": 0, "raman_active": false, "kinetic_energy": "O 77%"}, {"frequency_cm-1": 357, "symmetry": "Au", "relative_intensity": null, "raman_active": false, "kinetic_energy": "O 63%, Al 29%"}, {"frequency_cm-1": 359, "symmetry": "Ag", "relative_intensity": null, "raman_active": true, "kinetic_energy": "O 99%"}, {"frequency_cm-1": 359, "symmetry": "B1u (∥ c)", "relative_intensity": 28, "raman_active": false, "kinetic_energy": "O 67%, Al 29%"}, {"frequency_cm-1": 390, "symmetry": "B2g", "relative_intensity": null, "raman_active": true, "kinetic_energy": "Al 59%, O 37%"}, {"frequency_cm-1": 390, "symmetry": "B2u (∥ b)", "relative_intensity": 2, "raman_active": false, "kinetic_energy": "O 60%, Si 22%, Al 18%"}, {"frequency_cm-1": 394, "symmetry": "B2u (∥ b)", "relative_intensity": 24, "raman_active": false, "kinetic_energy": "O 53%, Al 31%"}, {"frequency_cm-1": 399, "symmetry": "B3u (∥ a)", "relative_intensity": 0, "raman_active": false, "kinetic_energy": "O 58%, Al 39%"}, {"frequency_cm-1": 406, "symmetry": "B1g", "relative_intensity": null, "raman_active": true, "kinetic_energy": "O 54%, Al 34%"}, {"frequency_cm-1": 409, "symmetry": "B3u (∥ a)", "relative_intensity": 21, "raman_active": false, "kinetic_energy": "O 51%, Si 28%, Al 17%"}, {"frequency_cm-1": 413, "symmetry": "Ag", "relative_intensity": null, "raman_active": true, "kinetic_energy": "O 59%, Al 23%, Si 16%"}, {"frequency_cm-1": 426, "symmetry": "B3g", "relative_intensity": null, "raman_active": true, "kinetic_energy": "O 92%"}, {"frequency_cm-1": 432, "symmetry": "B2u (∥ b)", "relative_intensity": 7, "raman_active": false, "kinetic_energy": "O 55%, Al 31%"}, {"frequency_cm-1": 443, "symmetry": "B1g", "relative_intensity": null, "raman_active": true, "kinetic_energy": "O 57%, Si 28%"}, {"frequency_cm-1": 446, "symmetry": "Au", "relative_intensity": null, "raman_active": false, "kinetic_energy": "Al 46%, O 45%"}, {"frequency_cm-1": 449, "symmetry": "B2g", "relative_intensity": null, "raman_active": true, "kinetic_energy": "O 66%, Si 33%"}, {"frequency_cm-1": 456, "symmetry": "B3u (∥ a)", "relative_intensity": 0, "raman_active": false, "kinetic_energy": "O 68%, Si 16%, Al 15%"}, {"frequency_cm-1": 457, "symmetry": "Au", "relative_intensity": null, "raman_active": false, "kinetic_energy": "O 80%"}, {"frequency_cm-1": 460, "symmetry": "B1u (∥ c)", "relative_intensity": 4, "raman_active": false, "kinetic_energy": "O 80%, Si 18%"}, {"frequency_cm-1": 460, "symmetry": "B3g", "relative_intensity": null, "raman_active": true, "kinetic_energy": "O 86%"}, {"frequency_cm-1": 464, "symmetry": "Ag", "relative_intensity": null, "raman_active": true, "kinetic_energy": "O 64%, Al 25%"}, {"frequency_cm-1": 472, "symmetry": "B1u (∥ c)", "relative_intensity": 0, "raman_active": false, "kinetic_energy": "O 86%"}, {"frequency_cm-1": 473, "symmetry": "B1g", "relative_intensity": null, "raman_active": true, "kinetic_energy": "O 57%, Si 31%"}, {"frequency_cm-1": 473, "symmetry": "B3u (∥ a)", "relative_intensity": 6, "raman_active": false, "kinetic_energy": "O 60%, Si 31%"}, {"frequency_cm-1": 474, "symmetry": "B3g", "relative_intensity": null, "raman_active": true, "kinetic_energy": "O 68%, Si 28%"}, {"frequency_cm-1": 484, "symmetry": "B2g", "relative_intensity": null, "raman_active": true, "kinetic_energy": "O 85%"}, {"frequency_cm-1": 486, "symmetry": "B1u (∥ c)", "relative_intensity": 0, "raman_active": false, "kinetic_energy": "O 68%, Si 27%"}, {"frequency_cm-1": 520, "symmetry": "B1g", "relative_intensity": null, "raman_active": true, "kinetic_energy": "O 88%"}, {"frequency_cm-1": 522, "symmetry": "Au", "relative_intensity": null, "raman_active": false, "kinetic_energy": "O 78%, Si 19%"}, {"frequency_cm-1": 522, "symmetry": "B2u (∥ b)", "relative_intensity": 0, "raman_active": false, "kinetic_energy": "O 54%, Al 33%"}, {"frequency_cm-1": 547, "symmetry": "Ag", "relative_intensity": null, "raman_active": true, "kinetic_energy": "O 63%, Al 30%"}, {"frequency_cm-1": 549, "symmetry": "B1g", "relative_intensity": null, "raman_active": true, "kinetic_energy": "O 69%, Si 22%"}, {"frequency_cm-1": 554, "symmetry": "B2u (∥ b)", "relative_intensity": 6, "raman_active": false, "kinetic_energy": "O 42%, Si 39%, Al 18%"}, {"frequency_cm-1": 559, "symmetry": "B1g", "relative_intensity": null, "raman_active": true, "kinetic_energy": "O 50%, Al 30%, Si 18%"}, {"frequency_cm-1": 562, "symmetry": "B1u (∥ c)", "relative_intensity": 0, "raman_active": false, "kinetic_energy": "O 58%, Si 27%"}, {"frequency_cm-1": 564, "symmetry": "Au", "relative_intensity": null, "raman_active": false, "kinetic_energy": "O 77%"}, {"frequency_cm-1": 565, "symmetry": "B3u (∥ a)", "relative_intensity": 11, "raman_active": false, "kinetic_energy": "O 42%, Si 31%, Al 27%"}, {"frequency_cm-1": 567, "symmetry": "Ag", "relative_intensity": null, "raman_active": true, "kinetic_energy": "O 86%"}, {"frequency_cm-1": 583, "symmetry": "B3u (∥ a)", "relative_intensity": 0, "raman_active": false, "kinetic_energy": "Al 41%, O 38%, Si 21%"}, {"frequency_cm-1": 586, "symmetry": "B1u (∥ c)", "relative_intensity": 7, "raman_active": false, "kinetic_energy": "Al 45%, O 34%, Si 21%"}, {"frequency_cm-1": 594, "symmetry": "B3g", "relative_intensity": null, "raman_active": true, "kinetic_energy": "Al 54%, Si 25%, O 20%"}, {"frequency_cm-1": 611, "symmetry": "Ag", "relative_intensity": null, "raman_active": true, "kinetic_energy": "O 46%, Al 33%, Si 20%"}, {"frequency_cm-1": 615, "symmetry": "Au", "relative_intensity": null, "raman_active": false, "kinetic_energy": "O 81%"}, {"frequency_cm-1": 644, "symmetry": "B3g", "relative_intensity": null, "raman_active": true, "kinetic_energy": "Al 35%, O 33%, Si 32%"}, {"frequency_cm-1": 645, "symmetry": "B3u (∥ a)", "relative_intensity": 0, "raman_active": false, "kinetic_energy": "Al 37%, Si 36%, O 27%"}, {"frequency_cm-1": 660, "symmetry": "B2g", "relative_intensity": null, "raman_active": true, "kinetic_energy": "Al 35%, O 34%, Si 31%"}, {"frequency_cm-1": 662, "symmetry": "Ag", "relative_intensity": null, "raman_active": true, "kinetic_energy": "O 58%, Si 23%, Al 19%"}, {"frequency_cm-1": 678, "symmetry": "B2u (∥ b)", "relative_intensity": 4, "raman_active": false, "kinetic_energy": "Si 37%, O 32%, Al 31%"}, {"frequency_cm-1": 682, "symmetry": "B1g", "relative_intensity": null, "raman_active": true, "kinetic_energy": "Al 45%, Si 33%, O 21%"}, {"frequency_cm-1": 688, "symmetry": "B1u (∥ c)", "relative_intensity": 3, "raman_active": false, "kinetic_energy": "Al 40%, Si 34%, O 26%"}, {"frequency_cm-1": 690, "symmetry": "Au", "relative_intensity": null, "raman_active": false, "kinetic_energy": "Al 40%, Si 31%, O 30%"}, {"frequency_cm-1": 704, "symmetry": "B2u (∥ b)", "relative_intensity": 2, "raman_active": false, "kinetic_energy": "Si 56%, Al 31%"}, {"frequency_cm-1": 707, "symmetry": "B1g", "relative_intensity": null, "raman_active": true, "kinetic_energy": "Si 34%, O 33%, Al 33%"}, {"frequency_cm-1": 710, "symmetry": "Ag", "relative_intensity": null, "raman_active": true, "kinetic_energy": "Si 41%, Al 39%, O 20%"}, {"frequency_cm-1": 718, "symmetry": "Ag", "relative_intensity": null, "raman_active": true, "kinetic_energy": "Si 61%, O 31%"}, {"frequency_cm-1": 729, "symmetry": "B3g", "relative_intensity": null, "raman_active": true, "kinetic_energy": "Al 50%, O 29%, Si 21%"}, {"frequency_cm-1": 733, "symmetry": "B1g", "relative_intensity": null, "raman_active": true, "kinetic_energy": "Si 66%, O 21%"}, {"frequency_cm-1": 735, "symmetry": "B2g", "relative_intensity": null, "raman_active": true, "kinetic_energy": "O 40%, Al 32%, Si 27%"}, {"frequency_cm-1": 739, "symmetry": "B3u (∥ a)", "relative_intensity": 13, "raman_active": false, "kinetic_energy": "Al 43%, Si 37%, O 20%"}, {"frequency_cm-1": 745, "symmetry": "B2u (∥ b)", "relative_intensity": 21, "raman_active": false, "kinetic_energy": "O 42%, Si 32%, Al 26%"}, {"frequency_cm-1": 754, "symmetry": "B3u (∥ a)", "relative_intensity": 23, "raman_active": false, "kinetic_energy": "Si 55%, Al 24%, O 21%"}, {"frequency_cm-1": 796, "symmetry": "B2g", "relative_intensity": null, "raman_active": true, "kinetic_energy": "O 45%, Al 40%"}, {"frequency_cm-1": 816, "symmetry": "B2u (∥ b)", "relative_intensity": 0, "raman_active": false, "kinetic_energy": "O 51%, Al 26%, Si 22%"}, {"frequency_cm-1": 894, "symmetry": "B3g", "relative_intensity": null, "raman_active": true, "kinetic_energy": "O 69%, Si 28%", "motion": "stretches Si–O"}, {"frequency_cm-1": 902, "symmetry": "B1u (∥ c)", "relative_intensity": 100, "raman_active": false, "kinetic_energy": "O 70%, Si 24%", "motion": "stretches Si–O"}, {"frequency_cm-1": 903, "symmetry": "B2g", "relative_intensity": null, "raman_active": true, "kinetic_energy": "O 68%, Si 30%", "motion": "stretches Si–O"}, {"frequency_cm-1": 907, "symmetry": "Au", "relative_intensity": null, "raman_active": false, "kinetic_energy": "O 69%, Si 26%", "motion": "stretches Si–O"}, {"frequency_cm-1": 915, "symmetry": "B3u (∥ a)", "relative_intensity": 8, "raman_active": false, "kinetic_energy": "O 79%, Si 16%", "motion": "stretches Si–O"}, {"frequency_cm-1": 915, "symmetry": "B3g", "relative_intensity": null, "raman_active": true, "kinetic_energy": "O 69%, Si 29%", "motion": "stretches Si–O"}, {"frequency_cm-1": 928, "symmetry": "Ag", "relative_intensity": null, "raman_active": true, "kinetic_energy": "O 76%", "motion": "stretches Si–O"}, {"frequency_cm-1": 937, "symmetry": "B1u (∥ c)", "relative_intensity": 17, "raman_active": false, "kinetic_energy": "O 66%, Si 33%", "motion": "stretches Si–O"}, {"frequency_cm-1": 960, "symmetry": "B1g", "relative_intensity": null, "raman_active": true, "kinetic_energy": "O 70%, Si 26%", "motion": "stretches Si–O"}, {"frequency_cm-1": 963, "symmetry": "B2u (∥ b)", "relative_intensity": 36, "raman_active": false, "kinetic_energy": "O 73%, Si 21%", "motion": "stretches Si–O"}, {"frequency_cm-1": 963, "symmetry": "B3u (∥ a)", "relative_intensity": 43, "raman_active": false, "kinetic_energy": "O 72%, Si 24%", "motion": "stretches Si–O"}, {"frequency_cm-1": 965, "symmetry": "B3g", "relative_intensity": null, "raman_active": true, "kinetic_energy": "O 74%, Si 22%", "motion": "stretches Si–O"}, {"frequency_cm-1": 970, "symmetry": "Ag", "relative_intensity": null, "raman_active": true, "kinetic_energy": "O 94%", "motion": "stretches Si–O"}, {"frequency_cm-1": 970, "symmetry": "B1g", "relative_intensity": null, "raman_active": true, "kinetic_energy": "O 85%", "motion": "stretches Si–O"}, {"frequency_cm-1": 972, "symmetry": "Au", "relative_intensity": null, "raman_active": false, "kinetic_energy": "O 90%", "motion": "stretches Si–O"}, {"frequency_cm-1": 974, "symmetry": "B2g", "relative_intensity": null, "raman_active": true, "kinetic_energy": "O 73%, Si 24%", "motion": "stretches Si–O"}, {"frequency_cm-1": 976, "symmetry": "B2u (∥ b)", "relative_intensity": 12, "raman_active": false, "kinetic_energy": "O 79%", "motion": "stretches Si–O"}, {"frequency_cm-1": 1001, "symmetry": "B1u (∥ c)", "relative_intensity": 4, "raman_active": false, "kinetic_energy": "O 72%, Si 28%", "motion": "stretches Si–O"}, {"frequency_cm-1": 1004, "symmetry": "B2g", "relative_intensity": null, "raman_active": true, "kinetic_energy": "O 64%, Si 35%", "motion": "stretches Si–O"}, {"frequency_cm-1": 1005, "symmetry": "B3u (∥ a)", "relative_intensity": 0, "raman_active": false, "kinetic_energy": "O 76%, Si 17%", "motion": "stretches Si–O"}, {"frequency_cm-1": 1010, "symmetry": "Ag", "relative_intensity": null, "raman_active": true, "kinetic_energy": "O 80%, Si 18%", "motion": "stretches Si–O"}, {"frequency_cm-1": 1017, "symmetry": "B1g", "relative_intensity": null, "raman_active": true, "kinetic_energy": "O 72%, Si 21%", "motion": "stretches Si–O"}, {"frequency_cm-1": 1033, "symmetry": "B2u (∥ b)", "relative_intensity": 6, "raman_active": false, "kinetic_energy": "O 66%, Si 31%", "motion": "stretches Si–O"}, {"frequency_cm-1": 1050, "symmetry": "Au", "relative_intensity": null, "raman_active": false, "kinetic_energy": "O 69%, Si 30%", "motion": "stretches Si–O"}, {"frequency_cm-1": 1112, "symmetry": "Ag", "relative_intensity": null, "raman_active": true, "kinetic_energy": "O 74%, Si 21%", "motion": "stretches Si–O"}, {"frequency_cm-1": 1113, "symmetry": "B1g", "relative_intensity": null, "raman_active": true, "kinetic_energy": "O 74%, Si 21%", "motion": "stretches Si–O"}, {"frequency_cm-1": 1132, "symmetry": "B3u (∥ a)", "relative_intensity": 0, "raman_active": false, "kinetic_energy": "O 80%", "motion": "stretches Si–O"}, {"frequency_cm-1": 1140, "symmetry": "B2u (∥ b)", "relative_intensity": 36, "raman_active": false, "kinetic_energy": "O 76%, Si 19%", "motion": "stretches Si–O"}, {"frequency_cm-1": 1153, "symmetry": "B3u (∥ a)", "relative_intensity": 9, "raman_active": false, "kinetic_energy": "O 84%", "motion": "stretches Si–O"}, {"frequency_cm-1": 1154, "symmetry": "B1g", "relative_intensity": null, "raman_active": true, "kinetic_energy": "O 81%, Si 18%", "motion": "stretches Si–O"}, {"frequency_cm-1": 1161, "symmetry": "B2u (∥ b)", "relative_intensity": 16, "raman_active": false, "kinetic_energy": "O 80%, Si 19%", "motion": "stretches Si–O"}, {"frequency_cm-1": 1163, "symmetry": "Ag", "relative_intensity": null, "raman_active": true, "kinetic_energy": "O 84%", "motion": "stretches Si–O"}, {"frequency_cm-1": 1170, "symmetry": "B3u (∥ a)", "relative_intensity": 42, "raman_active": false, "kinetic_energy": "O 73%, Si 27%", "motion": "stretches Si–O"}, {"frequency_cm-1": 1172, "symmetry": "B2u (∥ b)", "relative_intensity": 9, "raman_active": false, "kinetic_energy": "O 77%, Si 20%", "motion": "stretches Si–O"}, {"frequency_cm-1": 1180, "symmetry": "Ag", "relative_intensity": null, "raman_active": true, "kinetic_energy": "O 74%, Si 24%", "motion": "stretches Si–O"}, {"frequency_cm-1": 1187, "symmetry": "B1g", "relative_intensity": null, "raman_active": true, "kinetic_energy": "O 78%, Si 20%", "motion": "stretches Si–O"}]}}, "structure": {"cell": {"a": 9.861, "b": 17.274, "c": 9.303}, "sites": [["Fe", "8h", 0, 0.1632, 0.25], ["Al", "8k", 0.25, 0.25, 0.2497], ["Al", "8l", 0.193, 0.0498, 0], ["Si", "4a", 0, 0, 0.25], ["Si", "8l", 0.0793, 0.3097, 0], ["Si", "8l", 0.2334, 0.6346, 0], ["O", "8l", 0.0759, 0.6618, 0], ["O", "8l", 0.1867, 0.3784, 0], ["O", "8l", 0.2488, 0.5435, 0], ["O", "16m", 0.0851, 0.061, 0.1516], ["O", "16m", 0.1041, 0.2553, 0.1421], ["O", "16m", 0.1964, 0.1731, 0.3575]], "relaxed_in": "r²SCAN+U (U = 2.5 eV on Fe)", "starting_structure": "a measured one from the Crystallography Open Database"}, "ground_state": {"method": "r²SCAN+U", "program": "dft", "energy_above_hull_meV_per_atom": 6, "magnetic_order": "antiferromagnetic", "kind_of_order_is_decided_in_this_method": false}, "notes_on_the_results": {"notes": ["No line or strength counts as a value, since the structure is unstable.", "The Born charges, as means over directions and each element's atoms, are 2.18 for Fe, 2.71 for Al, 3.25 for Si and −1.75 for O. A line's dipole needn't follow from the mean Born charges, since their principal values run from 2.10 to 3.29 for Al, from 2.36 to 3.82 for Si and from −3.38 to −0.98 for O.", "An imaginary frequency means that in r²SCAN+U the crystal would distort along that vibration. Moving the atoms along the vibration at 42i cm⁻¹ would lower the space group to C2/c.", "The remaining notes are on the crystal's structure and ground state.", "The magnetic order is undecided, since the lowest states are too close to rank with confidence.", "The gap depends on the order: in r²SCAN+U and on the same k-points, another state, with a net moment of 4.0 μB per formula unit, has a gap that is 0.16 eV narrower."]}, "run_times": {"this_property": ["r²SCAN+U finite-difference Γ-point phonons with their ground state (58 atoms, 16 k-points, spin-polarised): 3.2 h on 16 vCPUs (AMD EPYC).", "r²SCAN+U single point with Berry-phase polarisation, 51 runs (58 atoms, 3×3×3 k-mesh, spin-polarised): 5.0 to 9.6 min each on 16 vCPUs (AMD EPYC), summing to 6.5 h.", "HSE06 single point (58 atoms, 6 k-points, spin-polarised): 26 min on 16 vCPUs (AMD EPYC).", "HSE06 DFPT permittivity and Born charges with their ground state (58 atoms, 6 k-points, spin-polarised): 57 min on 32 vCPUs (AMD EPYC).", "Together these used 193 vCPU-hours."]}}